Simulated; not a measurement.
{"step": "Ti(CH3)Cl2* → TiCl2* + CH3*", "face": "C54-TiSi₂(131)", "about": "Part of a network of reactions for the thermal atomic layer deposition of TiSi2 on itself. The slab was cut from the crystal at rev-vdW-DF2's lattice (a = 4.805, b = 8.267, c = 8.541 Å), and is 7.5 Å thick, with its lowest 50% of atoms held and Si and Ti outermost. In rev-vdW-DF2 its surface energy is 10% above that of the lowest face that was tried, (111), at chemical potentials midway between those of the film's equilibria with its two neighbouring solids. In rev-vdW-DF2's tests of this slab with Cl, CO and an adatom, a finer k-mesh than the energies' moved an energy of adsorption by up to 0.01 eV (0.8%), a wider cell (where the site was the same) by 0.008 eV (0.5%), and more held layers by 0.01 eV (0.7%), where the percentages are of those energies' mean size. By rev-vdW-DF2's static energies this ending would take up more Si even at the film's Si-poor limit, so a lone fragment here binds to a face that would probably be partly covered. The film is taken to be this form of the crystal, though it may grow in another, or be amorphous.", "method": "Plane-wave PAW DFT in our DFT code. rev-vdW-DF2 made the structures and vibrations, from starts that learned potentials proposed, and r²SCAN+rVV10, optB88-vdW and RPBE are single points on those structures. optB88-vdW is close kin to rev-vdW-DF2, so their agreement shows little, and RPBE has no dispersion, so it binds large fragments too weakly. A star marks what is adsorbed. Each fragment is alone in its cell on a clean face, where a film that grows is crowded and rough. Energies are electronic, with no zero-point energy unless they say so. The slab is Ti24Si48, with its lowest 36 atoms held, in a cell of 1.11 nm² by 22.5 Å, with a dipole correction. Its k-mesh is 2×2 shifted for structures and 3×3 shifted for energies, which are extrapolated from a Gaussian smearing of 0.2 eV. Each energy had a search for lower electronic states. rev-vdW-DF2's also tested for a magnet, and the other methods have spin only where it found one. Wavenumbers are with the slab held still, so by the reduced mass the stretch of a bond to one of its atoms is too low, by up to about half where that atom is much the lighter. Reactants and products are each at their lowest found, and apart, from runs that aren't among those timed here. Atoms count as bonded within 1.22 times the sum of their covalent radii plus 0.1 Å, and hollows of different stacking aren't told apart.", "search": "The learned potential PET-MAD began 18 scans and 40 guesses with the bonds half made, and refined the lowest, which it also tried at 24 other places. Another learned potential climbed from 32 copies of the lowest tops. DFT tried 1 of the lowest paths, and a lower one may exist. Moves between sites and conformers are taken to be faster than the step. One calculator jumped between all these structures, which is the likely cause of any warning on its trajectory's energy.", "known_errors": ["Against 15 barriers of small molecules on Ru, Rh, Ir and NiAl, derived from measurements (three are those of functionals that match molecular beams, one of them RPBE), the mean absolute error was 0.41 eV (46% of the mean size) in rev-vdW-DF2, 0.50 (55%) in r²SCAN+rVV10, 0.35 (39%) in optB88-vdW and 0.16 (18%) in RPBE. On average rev-vdW-DF2 put the 7 from the gas 0.56 eV (77%) too low, the 5 splittings on the surface 0.29 eV (31%) too low and the 3 recombinations 0.28 eV (22%) too high. In rev-vdW-DF2, 29 differences between them of over 0.2 eV (0.87 on average) were 58% off, and 86% had the right sign. So rev-vdW-DF2 missed our pass mark (0.2 eV and 25%, with differences under 50% off and 85% right in sign). RPBE met it. Trends between faces are barely tested. No measured case had a halogen, a precursor or a large ligand, or was on Mo or a silicide.", "In all 26 whole reactions that were checked against tabulated enthalpies (of metal halides, carbonyls and RuO₄), all four methods put the way from the gaseous precursor to the film too far uphill, by a mean 1.6 to 1.9 eV a molecule (47% to 57% of the mean size). Their spread doesn't show this error, and how it's shared among the steps is unknown.", "A random 162 steps were searched again on PET-MAD alone, about three times as hard and from another seed. In rev-vdW-DF2 its top was over 0.1 eV lower (about 14% of a typical barrier) in 24, and that much higher in 11. Only 10 of the lower ones were converged saddles that lead to the products, and those were at most 0.5 eV lower.", "As a test of the program alone, VASP made r²SCAN+rVV10 single points on the same structures for 1099 steps of smaller fragments without spin. Its barriers differed from our DFT code's by a mean 0.004 eV (0.6% of their mean size), and by at most 0.03."], "outcome": "The top is a saddle that was converged on DFT's forces, with a negative curvature along its mode. DFT relaxations from its two sides gave the structures before and after it. Those could stop at 0.05 eV/Å, so either may be a shelf and no true minimum.", "top_above_the_reactants_eV": {"rev-vdW-DF2": 0.29, "r²SCAN+rVV10": 0.33, "optB88-vdW": 0.34, "RPBE": 0.45, "range": "0.16 eV, 45% of their mean size (0.05 eV without RPBE)"}, "reaction_energy_eV": {"rev-vdW-DF2": -0.16, "r²SCAN+rVV10": -0.14, "optB88-vdW": -0.13, "RPBE": -0.07, "range": "0.09 eV, 72% of their mean size (0.03 eV without RPBE)", "signs": "agree"}, "rates": {"about": "By transition-state theory, at kT/h over the highest in free energy of the top and the two sides, with no tunnelling, diffusion or count of equivalent paths. Where two fragments meet, a constant is per site, and is to be multiplied by both coverages. The adsorbate's atoms vibrate harmonically on a rigid slab, with imaginary modes and those under 50 cm⁻¹ raised to that, which understates the entropy of what is loosely bound.", "°C": [200, 300, 400], "forward": {"rev-vdW-DF2_zero_point_change_to_the_top_eV": 0.02, "rev-vdW-DF2_prefactor_over_the_top_at_300_°C_per_s": "8.0e+11", "log10_rate_constant_per_s": {"rev-vdW-DF2": [8.6, 9.2, 9.6], "r²SCAN+rVV10": [8.2, 8.8, 9.3], "optB88-vdW": [8.1, 8.8, 9.2], "RPBE": [6.9, 7.8, 8.4], "range": [1.7, 1.4, 1.2], "range_without_RPBE": [0.5, 0.4, 0.4]}}, "backward": {"rev-vdW-DF2_zero_point_change_to_the_top_eV": -0.02, "rev-vdW-DF2_prefactor_over_the_top_at_300_°C_per_s": "4.2e+12", "log10_rate_constant_per_s": {"rev-vdW-DF2": [8.1, 8.9, 9.5], "r²SCAN+rVV10": [7.9, 8.7, 9.3], "optB88-vdW": [7.9, 8.8, 9.4], "RPBE": [7.3, 8.2, 8.9], "range": [0.8, 0.7, 0.6], "range_without_RPBE": [0.2, 0.2, 0.2]}}}, "in_rev-vdW-DF2": {"apart": {"Ti(CH3)Cl2*": "Ti to 3 Si and 2 Ti; Cl to 1 Ti (×2)", "TiCl2*": "Ti to 3 Si and 2 Ti; Cl to 1 Ti (×2)", "CH3*": "C to 1 Si"}, "along_the_path": {"before": {"eV_against_the_top_on_the_structures_mesh": -0.14, "parting_Ti1–C2_Å": 2.42, "bonded": "Ti to 3 Si and 2 Ti; C to 1 Si; Cl to 1 Ti (×2)"}, "top": {"eV_against_the_top_on_the_structures_mesh": 0.0, "parting_Ti1–C2_Å": 2.82, "bonded": "Ti to 3 Si and 2 Ti; C to 1 Si; Cl to 1 Ti (×2)"}, "after": {"eV_against_the_top_on_the_structures_mesh": -0.12, "parting_Ti1–C2_Å": 3.4, "bonded": "Ti to 3 Si and 2 Ti; C to 1 Si and 1 Ti; H to 1 Ti; Cl to 1 Ti (×2)"}}, "at_the_top": {"bonds_to_the_slab_Å": {"Ti1–Si(s)": [2.53, 2.55, 2.73], "Ti1–Ti(s)": [2.95, 2.98], "C2–Si(s)": [1.99], "Cl6–Ti(s)": [2.44], "Cl7–Ti(s)": [2.46]}, "own_bonds_Å": {"C2–H3": 1.1, "C2–H4": 1.11, "C2–H5": 1.12, "Ti1–Cl6": 2.38, "Ti1–Cl7": 2.36}, "bader_charge_e": -0.64, "bader_charges_e": {"Ti1": 1.34, "C2": -0.67, "H3": 0.05, "H4": -0.01, "H5": -0.0, "Cl6": -0.67, "Cl7": -0.68}, "work_function_eV": {"clean": 4.38, "with_it": 4.29}, "d_band_centre_of_the_bonded_atoms_when_clean_eV": 0.95, "largest_move_of_a_slab_atom_Å": 0.32, "wavenumbers_cm-1": "172i 75 86 106 138 157 181 187 210 258 306 342 434 628 708 1213 1350 1379 2786 2849 3017", "structure_Å": "Ti1 0.00 0.00 1.54; C2 -0.57 2.75 1.83; H3 0.36 2.92 2.39; H4 -1.26 2.12 2.43; H5 -1.11 3.72 1.79; Cl6 2.08 0.73 2.42; Cl7 -1.18 -1.83 2.45; Si(s) 0.84 -1.03 -0.61; Si(s) -1.83 0.21 -0.48; Si(s) -0.13 2.05 0.02; Ti(s) 2.35 0.94 0.01; Ti(s) -1.31 -2.22 0.03"}}, "run_times": ["a search for a fragment's poses with the learned potential PET-MAD (79 atoms): 372 s on 16 vCPUs (AMD EPYC).", "a search for a step's saddles with the learned potential PET-MAD (79 atoms): 694 s on 16 vCPUs (AMD EPYC).", "rev-vdW-DF2 search for a saddle and its ends in our DFT code, with the learned potential PET-MAD choosing the steps (79 atoms): 942 s on 16 vCPUs (Intel Xeon).", "rev-vdW-DF2 relaxation of a slab in our DFT code (72 atoms): 31 s on 16 vCPUs (AMD EPYC).", "rev-vdW-DF2 single point on a slab in our DFT code, with a search for lower electronic states, 3 runs (72 to 79 atoms): 17 to 344 s each on 16 vCPUs (AMD EPYC, Intel Xeon).", "r²SCAN+rVV10 single point on a slab in our DFT code, with a search for lower electronic states, 2 runs (72 to 79 atoms): 97 to 106 s each on 16 vCPUs (AMD EPYC).", "optB88-vdW single point on a slab in our DFT code, with a search for lower electronic states, 2 runs (72 to 79 atoms): 41 to 53 s each on 16 vCPUs (AMD EPYC, Intel Xeon).", "RPBE single point on a slab in our DFT code, with a search for lower electronic states, 2 runs (72 to 79 atoms): 34 to 38 s each on 16 vCPUs (Intel Xeon).", "searches for saddles and their ends with a learned potential, and not DFT (79 atoms): 10 s on one shared H100.", "rev-vdW-DF2 force constants of an adsorbate by finite differences in our DFT code, 2 runs (79 atoms): 160 to 284 s each on 16 vCPUs (AMD EPYC, Intel Xeon)."]}